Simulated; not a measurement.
{"formula": "MgTiO3", "space_group": "R-3", "property": "how the gap and the moments change with volume and pressure", "method": {"name": "a calculation under pressure, starting from the crystal as relaxed in BLYP", "program": "our DFT code", "run_in": "BLYP", "as_run": ["Our DFT code calculated the response to pressure, in BLYP."], "in_general": "The crystal is held at 2% less and more volume, or 1% if its gap is narrow, with its shape and atoms relaxed, in the ground state's own method and magnetic order. The gap is that method's own, and not a hybrid's. No slope counts where the two sides differ widely, as when another band edge or spin state takes over. Our DFT code or VASP gives each cell's forces, stress, moments and levels. Our DFT code relaxes the atoms, and our own scripts do so for VASP, whose stress they correct for its cutoff. They also choose the cells and take differences."}, "notes": ["Our DFT code calculated the response to pressure, in BLYP."], "structure": {"cell": {"a": 5.128, "c": 14.165}, "sites": [["Mg", "6c", 0, 0, 0.1455], ["Ti", "6c", 0, 0, 0.3572], ["O", "18f", 0.0156, 0.3705, 0.92]], "relaxed_in": "BLYP", "starting_structure": "a measured one from the Crystallography Open Database"}, "values": {"gap's_slope_with_the_logarithm_of_the_volume_in_eV": -1.55, "gap's_slope_with_pressure_in_meV_per_GPa": 10.3, "least_direct_gap's_slope_with_the_logarithm_of_the_volume_in_eV": -1.61, "growth_of_the_moments_for_1%_more_volume_in_%": null, "bulk_modulus_under_hydrostatic_pressure_in_GPa": 151}, "notes_on_the_results": {"notes": ["Under pressure: with 2% less and more volume (steps of 0.02 in ln V), and the shape and atoms relaxed, the pressure changes by +3.15 and −2.88 GPa, which is a bulk modulus of 151 GPa. Each 1% of volume changes a by 0.28% and c by 0.44%.", "The BLYP gap changes by +32 meV when squeezed and by −30 meV when stretched, so dE/d ln V is −1.55 eV and dE/dP is 10.3 meV per GPa.", "The least direct gap changes by +33 meV when squeezed and by −31 meV when stretched, so its dE/d ln V is −1.61 eV and its dE/dP is 10.7 meV per GPa."]}, "run_times": {"this_calculation": ["Our DFT code, BLYP relaxation in a fixed cell, 5 runs (10 atoms, 432 k-points): from 2 s (1 step) to 32 s (6 steps) on 16 vCPUs (Intel Xeon), summing to 68 s.", "Our DFT code, BLYP single point with band energies, 3 runs (10 atoms, 98 k-points): from 3 s (bands at 41 k-points) to 5 s (bands at 55 k-points) on 4 vCPUs (Intel Xeon), summing to 13 s.", "Together these used 19 vCPU-minutes."]}}